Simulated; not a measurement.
{"formula": "Y2PtGe", "space_group": "P2_1/m", "property": "electric field gradients and quadrupole couplings", "method": {"name": "r²SCAN", "program": "dft", "known_error": "These runs use's own PAW data, which differ from the ground state's."}, "notes": ["The gradients are for atoms at rest. Vzz is the tensor's principal value of largest size. A coupling is the size of eQVzz/h, for the isotope's tabulated quadrupole moment Q (Stone, IAEA, INDC(NDS)-0833, 2021). A site's number counts its element's sites in the structure's order.", "Spin–orbit coupling is left out, which can move the gradients at and beside Pt. In our tests it moved some heavy elements' by next to nothing, and Bi's in Bi₂Se₃ by over half.", "We haven't compared a gradient at Pt with measurement, so the known error doesn't cover it."], "caution": "Some of these results are doubtful; see the notes after them.", "values": {"sites": {"Y1": {"Vzz_1e21_V_per_m2": -1.58, "asymmetry": 0.08}, "Y2": {"Vzz_1e21_V_per_m2": 1.06, "asymmetry": 0.96}, "Pt": {"Vzz_1e21_V_per_m2": 40.0, "asymmetry": 0.16, "Vzz_axis": "along c"}, "Ge": {"Vzz_1e21_V_per_m2": -2.35, "asymmetry": 0.87, "isotope": "73Ge", "quadrupole_coupling_size_MHz": 11.1, "highest_NQR_line_MHz": 1.73}}}, "structure": {"cell": {"a": 5.796, "b": 4.296, "c": 7.825, "beta": 110.26}, "sites": [["Y", "2e", 0.2172, 0.25, 0.4419], ["Y", "2e", 0.226, 0.25, 0.9157], ["Pt", "2e", 0.6542, 0.25, 0.2894], ["Ge", "2e", 0.6741, 0.25, 0.7937]], "relaxed_in": "r²SCAN", "starting_structure": "a calculated one from the Alexandria database"}, "ground_state": {"method": "r²SCAN", "program": "dft", "energy_above_hull_meV_per_atom": 0, "magnetic_order": "none"}, "notes_on_the_results": {"notes": ["By Löwdin's projections in the DFT code, Pt's d orbitals hold 8.99 electrons, and dxy + dx²−y² − (dxz + dyz)/2 − dz² is −0.06, with z along the axis of Vzz. These counts move charge from anions to cations, so they compare only between sites with like neighbours, and to about 0.03 electron. A positive imbalance makes Vzz more positive, but uneven p orbitals, which aren't counted, often outweigh it.", "The gradient at Pt is what is left of large parts that cancel.", "At Y1, Y2 and Ge, a coarser mesh of k-points may change the gradient by up to a quarter, or by 0.04 × 10²¹ V/m² where it is small.", "Where the asymmetry is near 1, Vzz's sign and axis say little."]}, "run_times": {"this_property": ["r²SCAN single point with electric field gradients (8 atoms, 2,160 k-points): 2.3 min on 16 vCPUs (Intel Xeon).", "r²SCAN single point with electric field gradients on a coarser k-mesh as a check (8 atoms, 1,008 k-points): 70 s on 4 vCPUs (Intel Xeon).", "r²SCAN single point (8 atoms, 490 k-points): 10 s on 16 vCPUs (AMD EPYC).", "Together these used 44 vCPU-minutes."]}}